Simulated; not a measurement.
{"title": "H₂(g) + CH₃* → H* + CH₄(g), at a surface Ga atom on GaP(110)", "sort": "exchange with a surface group", "process": "epitaxy on GaP from the vapour, or its doping, pretreatment or contamination", "equation": "H₂(g) + CH₃* → H* + CH₄(g)", "surface": "GaP(110): unreconstructed, and the face of cleavage rather than the usual one of growth. It is clean but for the reacting site. The site is two bonded surface atoms (Ga and P), of which the first bears CH₃ and the second H. The step takes place at the first of those two atoms. In the equation, * marks a group on the surface.", "molecules": ["hydrogen"], "series": [{"series": "exchange with a surface group, as the crystal changes (reaction: H₂(g) + CH₃* → H* + CH₄(g); face: (110); cover of the other sites: none; other atom's group: H)", "what_changes": "the crystal", "here": "GaP, at a surface Ga atom"}, {"series": "exchange with a surface group, as the face changes (reaction: H₂(g) + CH₃* → H* + CH₄(g); crystal: GaP; cover of the other sites: none; other atom's group: H; at a surface Ga atom)", "what_changes": "the face", "here": "(110)"}, {"series": "exchange with a surface group, as the reaction changes (crystal: GaP; face: (110); cover of the other sites: none; other atom's group: H; at a surface Ga atom)", "what_changes": "the reaction", "here": "H₂(g) + CH₃* → H* + CH₄(g)"}], "method": {"slab": "The slab has 5 atomic layers, and was built at the bulk's r²SCAN+rVV10 lattice constants. Its lowest layer is held, as is the underside's ending of H. The top's reconstruction and cover were chosen, and weren't tested against others. For this record DFT relaxed all but the 24 held atoms of the slab's 77 (Ga₃₀P₃₀CH₁₆), in a periodic cell of 11.53 by 10.87 Å at 90° (1.25 nm²) that is 27.5 Å high. Any DFT that went into making the slab beforehand, as for its lattice constants, was done in our DFT code, another plane-wave PAW code.", "dft": "Plane-wave PAW DFT in VASP 6.6.1, with a cutoff of 500 eV, a 2×2 mesh of k-points shifted from Γ by 0.5 and 0.5 of a step, Gaussian smearing of 0.02 eV and a dipole correction. Each gas is one molecule in a box, at the same cutoff. The PAW datasets are VASP's C_GW_new, Ga_d, H_GW and P_h, whose projectors are applied in real space on slabs. Structures were converged on r²SCAN+rVV10's own forces, to 0.03 eV/Å unless a doubt says otherwise, by our optimiser, in which a learned potential only chooses the next point. Each energy is then a single point from a fresh start, with its total moment held at a whole number. Where a closed shell on a slab had orbitals that polarise easily, or a narrow gap, a start with opposed moments was tried too, and a triplet if that won, if the gap was narrow or, in r²SCAN+rVV10, if one atom had filled and empty levels close together. A molecule with a small gap was tried at other total moments. Other methods began from r²SCAN+rVV10's moments, and on a slab kept an open shell's total. The lowest state is given, and that search can miss a lower one. The values in HSE06-D3(BJ), rev-vdW-DF2 and RPBE are such single points on r²SCAN+rVV10's structures, and not those methods' own minima or saddles. RPBE has no dispersion term, so can put a state that dispersion binds, as it does a large adsorbed molecule, far too high. Short launches in RPBE start each run, seed its spins, and print the charges of r²SCAN+rVV10's orbitals, which they then hold still. Their energies and forces, of which VASP can warn, aren't used.", "search": "Paths were searched with the potential PET-MAD (PET-MAD-S 1.6, learned from r²SCAN without spin), with D3(BJ) added. From 1 choice of reacting atoms it relaxed 112 poses with the bonds half made, tried to climb from 16 of them to saddles, and drove the bonds from 10 other starts, and found 24 paths, repeats included. One of the lowest paths was then tried in DFT. Each saddle has a negative curvature in DFT, and was followed down on both sides. A lower path, or another reaction altogether, may exist. Any barrier between the gas and the path's start wasn't searched for in DFT.", "zero_point_terms": "They are harmonic, from the vibrations of 11 atoms at and around the reacting bonds, with all the others held. Each is for r²SCAN+rVV10's own states, and needn't suit a method whose value is between others. DFT's are from central differences of 0.03 Å, which soften the turning of an X–H, so that a free H₂'s or HF's reads up to about 200i cm⁻¹. "}, "known_errors": ["This sort of step hasn't been checked against measurements. Where 17 of our saddles' energies from the gas were set against experiments, mostly for small molecules on silicon and metals, r²SCAN+rVV10 was off by 0.38 eV on average (70% of their mean size), and too low in 16. On the same structures the error was 0.30 eV (55%) in rev-vdW-DF2, 0.28 eV (51%) in RPBE. These checks, and any counts of repeated searches, are from calculations in our DFT code, another code. On our DFT code's structures for 81 cases, VASP's barriers and energies differed from that code's by a mean 0.016 eV in r²SCAN+rVV10 (1.4% of their mean size), by 0.009 eV or less in HSE06-D3(BJ) and RPBE (under 1%), and by 0.031 eV in rev-vdW-DF2 (3%). In the 38 quickest of 64 cases that were repeated whole, r²SCAN+rVV10's values differed by a median 0.013 eV (1%). But three of those searches ended with another path or site, and had values up to fourfold, or 1.5 eV, apart.", "In 94 random steps of this kind, a second search with two to four times the tries found a path more than 0.1 eV lower, or one with no barrier, in 6, where barriers averaged 1.0 eV. Six slower ones hadn't ended, and neither search can find a mechanism that wasn't among its routes.", "In our DFT code, a finer k-mesh moved barriers and reaction energies by under 0.01 eV on average (under 1%), and by 0.17 eV at most.", "Energies are electronic ones, extrapolated to no smearing, with no zero-point, thermal or entropy terms and no spin–orbit coupling. They hold for this slab and coverage, and the slab's size wasn't varied for this case."], "doubts": ["Some of these results are doubtful; see the notes after them."], "reacting_bonds": {"site_and_mechanism": "the molecule's H atom bonds to the surface group's C atom, and the rest of the molecule stays on the surface", "bonds_to_form": ["H79–C74"], "bonds_to_break": ["H78–H79", "Ga5–C74"], "pairs_that_the_search_drew_together": ["H78–Ga5"]}, "outcome": "One saddle was found on the path.", "values": [{"quantity": "barrier", "definition": "The energy of the saddle less that of the path's start.", "eV": {"r²SCAN+rVV10": 1.28, "HSE06-D3(BJ)": 1.36, "rev-vdW-DF2": 1.3, "RPBE": 1.43}, "agreement": "The slab's 3 methods with dispersion span 0.08 eV, or 6% of r²SCAN+rVV10's value.", "zero_point_term_to_add_eV": {"r²SCAN+rVV10": 0.03}}, {"quantity": "saddle's energy from the gas", "definition": "The energy of the saddle less that of the reactants apart. It's negative where the saddle lies below the gas's level.", "eV": {"r²SCAN+rVV10": 1.18, "HSE06-D3(BJ)": 1.23, "rev-vdW-DF2": 1.22, "RPBE": 1.49}, "agreement": "The slab's 3 methods with dispersion agree on the sign, and span 0.05 eV, or 4% of r²SCAN+rVV10's value. RPBE, without dispersion, has the same sign as r²SCAN+rVV10.", "zero_point_term_to_add_eV": {"r²SCAN+rVV10": 0.07}}, {"quantity": "reverse barrier", "definition": "The energy of the saddle less that of the path's end.", "eV": {"r²SCAN+rVV10": 1.42, "HSE06-D3(BJ)": 1.47, "rev-vdW-DF2": 1.4, "RPBE": 1.56}, "agreement": "The slab's 3 methods with dispersion span 0.07 eV, or 5% of r²SCAN+rVV10's value.", "zero_point_term_to_add_eV": {"r²SCAN+rVV10": -0.11}}, {"quantity": "largest rise", "definition": "Each method's own largest rise from one state to a later one, between the reactants and the products, among the states that it calculated. In r²SCAN+rVV10 it's from the path's start to the saddle.", "eV": {"r²SCAN+rVV10": 1.28, "HSE06-D3(BJ)": 1.36, "rev-vdW-DF2": 1.3, "RPBE": 1.49}, "agreement": "The slab's 3 methods with dispersion span 0.08 eV, or 6% of r²SCAN+rVV10's value.", "zero_point_term_to_add_eV": {"r²SCAN+rVV10": 0.03}}, {"quantity": "adsorption energy", "definition": "The energy of the path's start less that of the reactants apart. It's negative where the gas binds, before it reacts. Only places near the reacting sites were searched.", "eV": {"r²SCAN+rVV10": -0.1, "HSE06-D3(BJ)": -0.13, "rev-vdW-DF2": -0.08, "RPBE": 0.06}, "agreement": "The slab's 3 methods with dispersion agree on the sign, and span 0.05 eV. RPBE, without dispersion, has the opposite sign to r²SCAN+rVV10.", "zero_point_term_to_add_eV": {"r²SCAN+rVV10": 0.04}}, {"quantity": "reaction energy", "definition": "The energy of the products apart less that of the reactants apart. It's negative where the step releases energy. The surface after was relaxed from this path's end, and may not be in its lowest form.", "eV": {"r²SCAN+rVV10": -0.01, "HSE06-D3(BJ)": 0.02, "rev-vdW-DF2": 0.0, "RPBE": -0.24}, "agreement": "The slab's 3 methods with dispersion lie on both sides of zero, and span 0.03 eV.", "zero_point_term_to_add_eV": {"r²SCAN+rVV10": 0.16}}, {"quantity": "reaction energy to the lowest product found", "definition": "The same equation's energy, to the lowest product of a separate search over sites and conformers, which a learned potential proposed and DFT relaxed. No path to that product was calculated. This case's series take this value. In it Ga5 is bonded to H78, P3, P17 and P2; H78 is bonded to Ga5.", "eV": {"r²SCAN+rVV10": -0.32, "HSE06-D3(BJ)": -0.31, "rev-vdW-DF2": -0.28, "RPBE": -0.52}, "agreement": "The slab's 3 methods with dispersion agree on the sign, and span 0.04 eV, or 12% of r²SCAN+rVV10's value. RPBE, without dispersion, has the same sign as r²SCAN+rVV10."}, {"quantity": "reaction energy before anything leaves", "definition": "The energy of the path's end less that of the reactants apart.", "eV": {"r²SCAN+rVV10": -0.25, "HSE06-D3(BJ)": -0.24, "rev-vdW-DF2": -0.18, "RPBE": -0.07}, "agreement": "The slab's 3 methods with dispersion agree on the sign, and span 0.07 eV, or 28% of r²SCAN+rVV10's value. RPBE, without dispersion, has the same sign as r²SCAN+rVV10.", "zero_point_term_to_add_eV": {"r²SCAN+rVV10": 0.18}}, {"quantity": "desorption energy of what leaves", "definition": "The energy of the products apart less that of the path's end. It includes the surface's relaxation afterwards, and no barrier to it was searched for.", "eV": {"r²SCAN+rVV10": 0.23, "HSE06-D3(BJ)": 0.26, "rev-vdW-DF2": 0.18, "RPBE": -0.17}, "agreement": "The slab's 3 methods with dispersion agree on the sign, and span 0.08 eV, or 35% of r²SCAN+rVV10's value. RPBE, without dispersion, has the opposite sign to r²SCAN+rVV10.", "zero_point_term_to_add_eV": {"r²SCAN+rVV10": -0.02}}], "rate_constants": {"about": "log₁₀ of rates in s⁻¹ over one saddle at one site, by harmonic transition-state theory. Each takes its method's energies, and r²SCAN+rVV10's quantum vibrations of the atoms that the zero-point terms cover, with those under 50 cm⁻¹ raised to that. The spread is that of the methods with dispersion. It isn't the whole error, since tunnelling, other paths, anharmonic motion and the other atoms' entropy are left out. None is given where a barrier is too low for the theory, or from a molecule that the method binds by under 3kT. They haven't been checked against measurements, and aren't rates of growth or etching.", "tables": [{"of": "From the gas over the saddle. It's for a free site and an ideal gas at 1 Torr, and holds while adsorbed molecules mostly desorb again. None is given where they would mostly fill the site.", "rates": [{"celsius": 400, "log10_per_second": {"r²SCAN+rVV10": -5.9, "HSE06-D3(BJ)": -6.2, "rev-vdW-DF2": -6.1, "RPBE": -8.2}, "spread_in_decades": 0.3}, {"celsius": 550, "log10_per_second": {"r²SCAN+rVV10": -4.2, "HSE06-D3(BJ)": -4.6, "rev-vdW-DF2": -4.5, "RPBE": -6.2}, "spread_in_decades": 0.4}, {"celsius": 700, "log10_per_second": {"r²SCAN+rVV10": -3.1, "HSE06-D3(BJ)": -3.4, "rev-vdW-DF2": -3.3, "RPBE": -4.7}, "spread_in_decades": 0.3}]}, {"of": "Backwards from the path's end over the saddle. The molecule can desorb instead, so this doesn't rank gases by how readily they react.", "rates": [{"celsius": 400, "log10_per_second": {"r²SCAN+rVV10": 0.8, "HSE06-D3(BJ)": 0.5, "rev-vdW-DF2": null, "RPBE": null}}, {"celsius": 550, "log10_per_second": {"r²SCAN+rVV10": null, "HSE06-D3(BJ)": 2.3, "rev-vdW-DF2": null, "RPBE": null}}]}]}, "notes": ["HSE06-D3(BJ)'s exact exchange is on VASP's coarser grid (PRECFOCK = Fast). "], "states": {"about": "All of these are r²SCAN+rVV10's, unless a key names another method. An atom's number is its place in the cell, and a bonded neighbour is any atom within about 1.3 times the sum of the covalent radii, which at a saddle can be a mere contact. Energies count from the surface before the step, with any arriving gas far away. An imaginary wavenumber is from DFT's curvature along a direction that the optimiser's model gave, so its size is roughly a lower limit. Stiff vibrations are the harmonic ones above 1300 cm⁻¹, of the atoms around the reacting bonds alone. A slab's gap and edges are those of the whole thin slab at its k-points, surface states and underside included, so they aren't the material's own. Those points omit Γ, so they can overstate even the slab's gap, and serve only to compare states. Where a molecule has no bound empty level, its LUMO is a state of its box. The dipole is the whole cell's, and is positive where its positive end is on top. Bader's charges are from VASP's smooth valence density, in basins that critic2 found, and in tests lay up to 0.23 e from those of our DFT code (about 6% of Si's, and 10% of H's). ", "in_order": [{"state": "the surface before the step", "is": "a minimum", "lengths_Å": {"Ga5–C74": 1.97}, "stiff_vibrations_per_cm": [1434, 1438, 2388, 3017, 3111, 3121], "bonded_neighbours_Å": {"Ga5": "C74 1.97, P3 2.36, P17 2.39, P2 2.46", "C74": "H75 1.09, H77 1.09, H76 1.09, Ga5 1.97"}, "bader_charges_e": {"Ga5": 0.99, "C74": -0.43}, "gap_eV": {"r²SCAN+rVV10": 1.9, "HSE06-D3(BJ)": 2.38}, "band_edges_from_the_vacuum_eV": {"r²SCAN+rVV10": {"highest_filled": -5.62, "lowest_empty": -3.71}, "HSE06-D3(BJ)": {"highest_filled": -5.88, "lowest_empty": -3.5}}, "dipole_e_Å": -0.14}, {"state": "the arriving gas", "is": "a molecule of H₂", "lengths_Å": {"H78–H79": 0.74}, "stiff_vibrations_per_cm": [4395], "bonded_neighbours_Å": {"H78": "H79 0.74", "H79": "H78 0.74"}, "bader_charges_e": {"H78": 0.0, "H79": 0.0}, "homo_lumo_gap_eV": {"r²SCAN+rVV10": 10.86, "HSE06-D3(BJ)": 11.46}}, {"state": "the path's start", "is": "a minimum", "energy_eV": -0.1, "lengths_Å": {"H79–C74": 3.55, "H78–H79": 0.75, "Ga5–C74": 1.97, "H78–Ga5": 4.4}, "stiff_vibrations_per_cm": [1434, 1439, 2388, 3017, 3111, 3120, 4269], "bonded_neighbours_Å": {"Ga5": "C74 1.97, P3 2.35, P17 2.39, P2 2.46", "C74": "H75 1.09, H77 1.09, H76 1.09, Ga5 1.97", "H78": "H79 0.75", "H79": "H78 0.75"}, "bader_charges_e": {"Ga5": 0.99, "C74": -0.4, "H78": 0.01, "H79": -0.02, "sum over the atoms from the gas": 0.0}, "gap_eV": {"r²SCAN+rVV10": 1.92, "HSE06-D3(BJ)": 2.4}, "dipole_e_Å": -0.09}, {"state": "the saddle", "is": "a saddle", "energy_eV": 1.18, "lengths_Å": {"H79–C74": 1.46, "H78–H79": 1.0, "Ga5–C74": 2.16, "H78–Ga5": 3.01}, "angles_deg": {"H78–H79–C74": 163, "Ga5–C74–H79": 75}, "imaginary_wavenumber_per_cm": 1087, "stiff_vibrations_per_cm": [1355, 1431, 1450, 1502, 2390, 2932, 3036, 3127], "bonded_neighbours_Å": {"Ga5": "C74 2.16, P3 2.29, P17 2.37, P2 2.46", "C74": "H76 1.09, H77 1.09, H75 1.11, Ga5 2.16", "H78": "H79 1.00, Ga6 1.78", "H79": "H78 1.00"}, "bader_charges_e": {"Ga5": 0.96, "C74": -0.49, "H78": -0.32, "H79": 0.24}, "gap_eV": {"r²SCAN+rVV10": 1.97, "HSE06-D3(BJ)": 2.45}, "dipole_e_Å": 0.02, "other_bonds_since_the_reactants": "Ga6–H78 formed"}, {"state": "the path's end", "is": "a minimum", "energy_eV": -0.25, "lengths_Å": {"H79–C74": 1.09, "H78–H79": 2.67, "Ga5–C74": 2.99, "H78–Ga5": 4.15}, "bonded_neighbours_Å": {"Ga5": "P3 2.25, P17 2.31, P2 2.37", "C74": "H76 1.09, H79 1.09, H77 1.09, H75 1.10", "H78": "Ga6 1.56", "H79": "C74 1.09"}, "bader_charges_e": {"Ga5": 0.84, "C74": 0.0, "H78": -0.34, "H79": 0.06}, "gap_eV": {"r²SCAN+rVV10": 1.96, "HSE06-D3(BJ)": 2.43}, "dipole_e_Å": -0.09, "other_bonds_since_the_reactants": "Ga6–H78 formed"}, {"state": "the surface after the step", "is": "a minimum", "lengths_Å": {"H78–Ga5": 4.19}, "stiff_vibrations_per_cm": [1924, 2408], "bonded_neighbours_Å": {"Ga5": "P3 2.24, P17 2.30, P2 2.37", "H78": "Ga6 1.56"}, "bader_charges_e": {"Ga5": 0.8, "H78": -0.34}, "gap_eV": {"r²SCAN+rVV10": 1.94, "HSE06-D3(BJ)": 2.41}, "band_edges_from_the_vacuum_eV": {"r²SCAN+rVV10": {"highest_filled": -5.75, "lowest_empty": -3.81}, "HSE06-D3(BJ)": {"highest_filled": -5.99, "lowest_empty": -3.58}}, "dipole_e_Å": -0.21, "other_bonds_since_the_reactants": "Ga6–H78 formed"}, {"state": "the leaving gas", "is": "a molecule of CH₄", "lengths_Å": {"H79–C74": 1.09}, "bonded_neighbours_Å": {"C74": "H75 1.09, H76 1.09, H77 1.09, H79 1.09", "H79": "C74 1.09"}, "bader_charges_e": {"C74": 0.03, "H79": 0.01}, "homo_lumo_gap_eV": {"r²SCAN+rVV10": 9.68, "HSE06-D3(BJ)": 10.15}}]}, "structures": {"about": "Positions in Å of the reacting groups and the atoms that hold them, with the vacuum along +z. The slab is periodic in its plane, so two bonded atoms may be printed a cell apart. The minima and saddles are r²SCAN+rVV10's.", "the path's start": "P2 3.88 1.37 14.86; P3 7.69 1.10 15.18; Ga5 5.94 2.68 15.12; Ga6 9.58 2.26 14.63; P17 5.78 3.96 13.11; C74 5.77 3.66 16.81; H75 4.88 4.30 16.80; H76 5.69 2.94 17.63; H77 6.64 4.29 16.98; H78 9.84 4.09 16.61; H79 9.32 3.59 16.84", "the saddle": "P2 3.89 1.43 14.90; P3 7.71 0.90 15.10; Ga5 6.10 2.53 14.93; Ga6 9.45 2.41 14.88; P17 5.81 3.99 13.09; C74 6.37 3.69 16.73; H75 5.28 3.81 16.59; H76 6.52 3.07 17.62; H77 6.69 4.72 16.90; H78 8.71 3.49 16.08; H79 7.72 3.54 16.18", "the path's end": "P2 3.84 1.38 14.85; P3 7.75 1.09 15.20; Ga5 5.99 2.36 14.63; Ga6 9.61 2.59 15.07; P17 5.79 4.03 13.04; C74 5.97 3.84 17.22; H75 5.34 4.09 16.35; H76 5.66 2.90 17.66; H77 5.81 4.65 17.93; H78 9.60 3.56 16.29; H79 7.02 3.82 16.94"}, "notes_on_the_results": {"doubts": ["DFT gives the path's start an imaginary vibration, of 252i cm⁻¹, so it may be no true minimum."]}, "run_times": ["relaxations with the learned potential PET-MAD and D3(BJ) (77 atoms): 30 s on 8 vCPUs (AMD EPYC).", "search for the step's paths with the learned potential PET-MAD and D3(BJ), 2 runs (79 atoms): 1,195 to 1,480 s each on 16 vCPUs (AMD EPYC).", "r²SCAN+rVV10 relaxation in VASP, with the learned potential PET-MAD choosing the steps, 7 runs (74 to 79 atoms): 718 to 1,701 s each on 32 vCPUs (AMD EPYC, Intel Xeon).", "r²SCAN+rVV10 single point in VASP, after a rough start in RPBE, 10 runs (74 to 79 atoms): 437 to 905 s each on 32 vCPUs (AMD EPYC, Intel Xeon).", "r²SCAN+rVV10 relaxation of a molecule in VASP, with the learned potential PET-MAD choosing the steps, 2 runs (2 to 5 atoms): 67 to 114 s each on 8 vCPUs (AMD EPYC).", "r²SCAN+rVV10 single point of a molecule in VASP, after a rough start in RPBE, 2 runs (2 to 5 atoms): 104 to 107 s each on 8 vCPUs (AMD EPYC, Intel Xeon).", "r²SCAN+rVV10 search for saddles and their ends in VASP, with the learned potential PET-MAD choosing the steps (79 atoms): 3,288 s on 32 vCPUs (AMD EPYC).", "search for the lowest product with the learned potential PET-MAD and D3(BJ) (79 atoms): 108 s on 16 vCPUs (AMD EPYC).", "rev-vdW-DF2 single point in VASP, after a rough start in RPBE, 6 runs (74 to 79 atoms): 193 to 433 s each on 32 vCPUs (AMD EPYC).", "RPBE single point in VASP, after a rough start in RPBE, 6 runs (74 to 79 atoms): 217 to 386 s each on 32 vCPUs (AMD EPYC, Intel Xeon).", "HSE06-D3(BJ) single point in VASP, after a rough start in RPBE, 6 runs (74 to 79 atoms): 1,431 to 3,070 s each on 32 vCPUs (AMD EPYC).", "rev-vdW-DF2 single point of a molecule in VASP, after a rough start in RPBE, 2 runs (2 to 5 atoms): 34 to 43 s each on 8 vCPUs (AMD EPYC).", "RPBE single point of a molecule in VASP, after a rough start in RPBE, 2 runs (2 to 5 atoms): 19 to 21 s each on 8 vCPUs (AMD EPYC).", "HSE06-D3(BJ) single point of a molecule in VASP, after a rough start in RPBE, 2 runs (2 to 5 atoms): 20 to 26 s each on 8 vCPUs (AMD EPYC, Intel Xeon).", "r²SCAN+rVV10 force constants by finite differences in VASP, 5 runs (74 to 79 atoms): 6,275 to 11,238 s each on 32 vCPUs (AMD EPYC, Intel Xeon).", "r²SCAN+rVV10 force constants by finite differences in VASP, 2 runs (2 to 5 atoms): 358 to 599 s each on 8 vCPUs (AMD EPYC, Intel Xeon)."]}